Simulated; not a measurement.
{"formula": "Sr2Sb2O5", "space_group": "Pnma", "property": "lattice thermal conductivity", "of": {"temperature_K": 600}, "method": {"name": "the phonons' Boltzmann equation with three-phonon, four-phonon and isotope scattering, and wave-like tunnelling between branches, on forces from r²SCAN", "program": "The DFT code, phono3py 4.13 and FourPhonon 1.3, with our own scripts for the force constants", "known_error": "In our test of r²SCAN near 300 K on 7 crystals with such strongly damped phonons, it was typically a factor of 1.4 from the measured value, and mostly too low."}, "notes": ["The crystal is taken as perfectly ordered, and any mixing of its elements on one kind of site, as in a solid solution, would usually lower the conductivity, and greatly if their masses differ widely.", "The conductivity is a mean over directions, for the perfect lattice as it is at 0 K, whether or not that survives to this temperature.", "The force constants were fitted to the forces in 40 randomly displaced supercells, with Born charges found by perturbation theory with r²SCAN.", "The strongest bonds set the cubic forces' share, which says little of a loosely held atom.", "The carriers' medians are weighted by the heat that each mode carries, and that of the free path needn't be the product of the other two. These medians follow whichever modes still carry the heat, so more scattering can raise them.", "The carriers' speed along a direction is only its part that way, and the figures that name no direction are of the mean.", "Branches are counted from the lowest at each wavevector.", "The phonons' mesh has 147 wavevectors, and a listed mode's share of the heat is that of all its equivalent wavevectors together. The modes nearest Γ also stand for the longer waves that the mesh misses, so their shares, and those of the lowest frequencies, depend on the mesh.", "Tunnelling between branches is in the conductivity, and is left out of the shares of the heat and of the medians.", "An element's sites are numbered in the order in which the structure lists them.", "Wavevectors q are in the reciprocal axes of the conventional cell.", "The values leave out spin–orbit coupling.", "The remaining notes are on the crystal's structure and ground state.", "The gap in r²SCAN is typically 20 to 30% too narrow, by our tests."], "caution": "Some of these results are doubtful; see the notes after them.", "structure": {"cell": {"a": 14.174, "b": 6.091, "c": 7.637}, "sites": [["Sr", "4c", 0.0616, 0.25, 0.1245], ["Sr", "4c", 0.0702, 0.25, 0.6261], ["Sb", "4c", 0.3154, 0.25, 0.3777], ["Sb", "4c", 0.3207, 0.25, 0.8765], ["O", "4c", 0.2724, 0.25, 0.6286], ["O", "8d", 0.0864, 0.5181, 0.3693], ["O", "8d", 0.0915, 0.5183, 0.8806]], "relaxed_in": "r²SCAN", "starting_structure": "a guess, made by putting other elements into another crystal's structure, and relaxing or resizing it with learned potentials"}, "values": {"conductivity_W_per_m_K": 1.6, "conductivity_by_axis_W_per_m_K": {"a": 0.87, "b": 2.1, "c": 1.9}, "isotopically_pure_conductivity_W_per_m_K": 1.6, "conductivity_in_100_nm_grains_W_per_m_K": 1.3, "conductivity_by_axis_within_one_100_nm_grain_W_per_m_K": {"a": 0.73, "b": 1.7, "c": 1.5}, "frequency_below_which_heat_is_carried_in_100_nm_grains_cm-1": {"50%": 47, "90%": 177}, "percent_of_heat_by_the_lowest_three_branches_in_100_nm_grains": 47, "lattice_thermal_diffusivity_mm2_per_s": 0.76, "isochoric_heat_capacity_MJ_per_m3_K": 2.14, "heat_carriers": {"median_free_path_nm": 20, "median_speed_km_per_s": 2.2, "median_lifetime_ps": 7.4, "percent_of_heat_capacity_that_carries_half_the_heat": 0.57}, "heat_carriers_along_the_best_direction": {"median_speed_km_per_s": 1.9, "median_lifetime_ps": 7.0, "percent_of_heat_capacity_that_carries_half_the_heat": 0.33}, "heat_carriers_along_the_worst_direction": {"median_speed_km_per_s": 1.6, "median_lifetime_ps": 7.7, "percent_of_heat_capacity_that_carries_half_the_heat": 0.29}, "frequency_below_which_heat_is_carried_cm-1": {"50%": 40, "90%": 133}, "percent_of_heat_by_frequency_cm-1": {"0 to 50": 66, "50 to 100": 21, "100 to 150": 4, "150 to 200": 2, "200 to 250": 1, "250 to 300": 1, "300 to 350": 0, "over 350": 5}, "percent_of_heat_by_branch": {"1": 19, "2": 22, "3": 12, "4": 14, "5": 7, "6": 2, "7 to 108": 24}, "modes_that_carry_the_most_heat": [{"branch": 4, "at": "q = (0, 1/7, 0)", "equivalent_wavevectors": 2, "frequency_cm-1": 40, "speed_km_per_s": 4.7, "lifetime_ps": 18, "percent_of_heat": 5.3}, {"branch": 3, "at": "q = (0, 0, 1/7)", "equivalent_wavevectors": 2, "frequency_cm-1": 27, "speed_km_per_s": 4.2, "lifetime_ps": 26, "percent_of_heat": 4.5}, {"branch": 2, "at": "q = (0, 1/7, 1/7)", "equivalent_wavevectors": 4, "frequency_cm-1": 26, "speed_km_per_s": 2.5, "lifetime_ps": 25, "percent_of_heat": 3.2}, {"branch": 2, "at": "q = (0, 0, 1/7)", "equivalent_wavevectors": 2, "frequency_cm-1": 16, "speed_km_per_s": 2.5, "lifetime_ps": 52, "percent_of_heat": 3.1}, {"branch": 5, "at": "q = (1/3, 1/7, 1/7)", "equivalent_wavevectors": 8, "frequency_cm-1": 52, "speed_km_per_s": 3.6, "lifetime_ps": 6.0, "percent_of_heat": 3.0}, {"branch": 4, "at": "q = (0, 1/7, 1/7)", "equivalent_wavevectors": 4, "frequency_cm-1": 47, "speed_km_per_s": 4.0, "lifetime_ps": 8.9, "percent_of_heat": 3.0}, {"branch": 5, "at": "q = (1/3, 1/7, 0)", "equivalent_wavevectors": 4, "frequency_cm-1": 47, "speed_km_per_s": 4.1, "lifetime_ps": 7.0, "percent_of_heat": 2.7}, {"branch": 1, "at": "q = (1/3, 0, 0)", "equivalent_wavevectors": 2, "frequency_cm-1": 14, "speed_km_per_s": 1.7, "lifetime_ps": 66, "percent_of_heat": 2.6}], "heat_capacity_weighted_anharmonic_linewidth_percent_of_frequency": 5.9, "cubic_forces_at_classical_thermal_displacements_percent_of_harmonic": 26, "four_phonon_percent_of_heat_carrying_phonons_scattering": 11, "tunnelling_percent_of_conductivity": 20}, "ground_state": {"method": "r²SCAN", "program": "dft", "energy_above_hull_meV_per_atom": 0, "magnetic_order": "none"}, "notes_on_the_results": {"notes": ["The conductivity would be 10% higher without four-phonon scattering, and unchanged in the relaxation-time approximation.", "Our own correction for the longest sound waves, which phono3py's mesh samples poorly, gives 13% of the conductivity.", "The grains' walls are taken to scatter every phonon. The conductivity in grains includes 0.33 W/(m K) of tunnelling, which was calculated again with the walls' scattering added to the modes' widths. The values by axis within one grain include tunnelling.", "Tunnelling isn't calculated again for the mean values without four-phonon scattering and with one isotope of each element, but is held at 0.33 W/(m K).", "By the fitted force constants, the lowest optical mode at Γ is 31 cm⁻¹, moving the atoms mostly along c, with 46% of its kinetic energy on Sb (24% on Sb1 and 22% on Sb2), 38% on Sr (20% on Sr1 and 17% on Sr2) and 16% on O; and the lowest mode of the waves that double the cell, at q = (1/2, 0, 0), is 20 cm⁻¹, moving the atoms mostly along c, with 48% of its kinetic energy on Sb (25% on Sb1 and 24% on Sb2), 36% on Sr (18% on Sr1 and 17% on Sr2) and 16% on O. Under 40 cm⁻¹ the fit can be off by tens of cm⁻¹, and can hide a weak instability. A mode can be low because its atoms are heavy, so these shares needn't show which atom is held most loosely.", "At 600 K its phonons are strongly damped. Heat then also shifts their frequencies, which is left out, and can change the value by a third or more.", "A separate calculation of its harmonic spectrum, by frozen waves, found no imaginary mode at its own wavevectors."]}, "run_times": {"this_property": ["Drawing of randomly displaced supercells: 3 s on 4 vCPUs (AMD EPYC).", "r²SCAN single point, 44 runs: from 12 s (108 atoms, 2 k-points) to 98 s (180 atoms, 6 k-points) on 16 vCPUs, summing to 21 min.", "r²SCAN DFPT permittivity and Born charges with their ground state (36 atoms, 24 k-points, further k-points of its own for the field's response): 3.9 min on 16 vCPUs (AMD EPYC).", "phono3py and FourPhonon, phonon Boltzmann transport with three-phonon scattering and randomly sampled four-phonon processes, after a fit of force constants to given forces (36 atoms, 147 three-phonon q-points): 7.0 min on 16 vCPUs (AMD EPYC).", "Together these used 8.5 vCPU-hours."]}}